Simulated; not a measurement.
{"formula": "MnPd2Ag", "space_group": "P4/mmm", "property": "electric field gradients and quadrupole couplings", "method": {"name": "r²SCAN", "program": "our DFT code", "known_error": "In our tests on 74 crystals, none a known magnet or with a U, 83 quadrupole couplings lay typically 10% from the measured ones, but small ones can be far off, and in four salts with nearly degenerate d orbitals Fe's Mössbauer splittings were mostly 1.6 to 3 times too large."}, "notes": ["The gradients are for atoms at rest. Vzz is the tensor's principal value of largest size. A coupling is the size of eQVzz/h, for the isotope's tabulated quadrupole moment Q (Stone, IAEA, INDC(NDS)-0833, 2021).", "The gradient at Pd is what is left of large parts that cancel. In our repeats of gradients over 0.3 × 10²¹ V/m² that passed our other checks, our DFT code's and VASP's sizes differed by over a quarter at 3 of 36 sites of Pd and 12 of 55 of Pt.", "The gradients are those of the magnetic state, whose order, uneven filling of the orbitals or slight distortion can give a site a gradient or an asymmetry that the structure's symmetry forbids. Where it makes a site's atoms differ, the largest is given. An NQR line leaves out the hyperfine field of that order, which would split it.", "The remaining notes are on the crystal's structure and ground state.", "r²SCAN can give a metal moments that are too large, or that the real one lacks, and can choose the wrong order."], "caution": "Some of these results are doubtful; see the notes after them.", "values": {"sites": {"Mn": {"Vzz_1e21_V_per_m2": -0.83, "asymmetry": 0.0, "Vzz_axis": "along c", "isotope": "55Mn", "quadrupole_coupling_size_MHz": 6.62, "highest_NQR_line_MHz": 1.99}, "Pd": {"Vzz_1e21_V_per_m2": 3.43, "asymmetry": 0.0, "isotope": "105Pd", "quadrupole_coupling_size_MHz": 54.7, "highest_NQR_line_MHz": 16.4}, "Ag": {"Vzz_1e21_V_per_m2": -1.13, "asymmetry": 0.0}}}, "structure": {"cell": {"a": 2.916, "c": 7.256}, "sites": [["Mn", "1a", 0, 0, 0], ["Pd", "2h", 0.5, 0.5, 0.2316], ["Ag", "1b", 0, 0, 0.5]], "relaxed_in": "r²SCAN", "starting_structure": "a calculated one from the Alexandria database"}, "ground_state": {"method": "r²SCAN", "program": "our DFT code", "energy_above_hull_meV_per_atom": 7, "magnetic_order": "antiferromagnetic"}, "notes_on_the_results": {"notes": ["By Löwdin's projections, Mn's d orbitals hold 5.42 electrons, and dxy + dx²−y² − (dxz + dyz)/2 − dz² is −0.01, with z along the axis of Vzz. These counts move charge from anions to cations, so they compare only between sites with like neighbours, and to about 0.03 electron. A positive imbalance makes Vzz more positive, but uneven p orbitals, which aren't counted, often outweigh it.", "At Pd and Ag, a coarser mesh of k-points may change the gradient by up to a quarter, or by 0.04 × 10²¹ V/m² where it is small."]}, "run_times": {"this_property": ["Our DFT code, r²SCAN single point with electric field gradients, 2 runs (8 atoms, spin-polarised): 18 s (3,200 k-points) and 36 s (1,728 k-points) on 16 vCPUs.", "Our DFT code, r²SCAN single point (8 atoms, 800 k-points, spin-polarised): 22 s on 4 vCPUs (AMD EPYC).", "Together these used 16 vCPU-minutes."]}}